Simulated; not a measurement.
{"material": "Sb(0001) on YPO₄(100) (zircon structure)", "family": "metal films on oxides and halides", "design": {"metal": "Sb(0001)", "substrate": "YPO4(100)"}, "interface": "Sb(0001) on YPO₄(100) (zircon structure)", "metal_structure": "α-arsenic", "model": "A clean film on a clean face, at 0 K. It is strained to a common cell with at least six of its atoms to a layer, and never to a smaller one or a multiple of that, even where the two lattices match, so it usually meets the face at many different sites. The work of adhesion is the work to part them, or twice the metal's surface energy if that is less. The contact angle follows from it by the Young–Dupré equation.", "method": "r²SCAN+rVV10 with PAW at 450 eV, in the DFT code. The learned potential PET-MAD searched for the face's reconstruction and the film's placing, and DFT relaxed the lowest that it found, with the ceramic's lower half held and the film's outer layers rigid. There is no dipole correction. Each material's crystal and surface energy, and an insulator's band edges, were calculated once beforehand, and aren't among this design's timed runs.", "check_against_measurements": {"summary": "The work of adhesion was compared with published wetting, mostly read at second hand (Harding 1970, Ogino 1973, Li 1992, Gladkikh 2015, and others). Nearly all is of liquid drops, whose works were divided by 0.78, the median ratio of the liquids' measured tensions to the calculated surface energies. On 46 pairs, changes were 0.73 J/m² off, against 0.84 for predicting none, but changes of substrate alone were no better than predicting none, and Fe, Co and Ni on silica came out about 1 J/m² too low. So the least change is supported only for a change of metal. A single contact angle, fitted to all pairs, does better, at 0.60. Pairs that reacted in the laboratory were left out, though some are allowed here, such as Ti on MgO. The angle was not scored, and the height and the barrier are unchecked. Three pairs that were found later, on Y₂O₃ and BaTiO₃, were missed by 0.4 to 0.6 J/m², and leave those figures nearly as they are. Only 16 of the listed crystals were compared, so the rest are unchecked, as are films of Sb, Bi and compounds.", "properties": {"work of adhesion": {"bar": "missed, with an error in a change of 0.73 J/m² where at most 0.45 was allowed, and 73% of signs right where 80% were needed", "least_change_taken_as_resolved": "0.8 J/m²"}}, "failed": {"a work of adhesion's change between two substrates": "an error in a change of 0.68 J/m², against a bar of 0.45 and 0.60 for predicting no change"}}, "warnings": ["To fit the cell, the film is strained by over 7% in one direction, far more than a thick film would hold. The work to part is that strained film's, while the metal's surface energy, which sets the contact angle and caps the work of adhesion, is the unstrained one."], "work_of_adhesion_J_per_m2": 0.32, "work_to_part_J_per_m2": 0.32, "work_to_part_before_sides_relax_J_per_m2": 0.34, "work_to_part_by_PET_MAD_J_per_m2": 0.16, "given_back_as_sides_relax_J_per_m2": {"film": 0.01, "ceramic": 0.01}, "contact_angle_degrees": 86, "metal_surface_energy_J_per_m2": 0.3, "ceramic_surface_energy_mean_of_both_faces_J_per_m2": 0.93, "first_layer_above_highest_ceramic_atom_angstrom": 2.56, "first_layer_to_nearest_ceramic_atom": {"Sb–O": {"least_angstrom": 3.12, "mean_angstrom": 3.42, "film_atoms": 8, "film_atoms_near_the_least": 4, "near_means_within_angstrom": 0.35}, "Sb–P": {"least_angstrom": 4.06, "mean_angstrom": 4.24, "film_atoms": 8, "film_atoms_near_the_least": 6, "near_means_within_angstrom": 0.35}, "Sb–Y": {"least_angstrom": 4.05, "mean_angstrom": 4.27, "film_atoms": 8, "film_atoms_near_the_least": 6, "near_means_within_angstrom": 0.35}}, "in_the_top_angstrom_of_a_cell_of_the_bare_face": "2 O", "area_angstrom2": 124.2, "film_principal_strains": [0.0431, -0.0827], "angle_as_laid_between_film_shortest_in_plane_bond_and_face_shortest_repeat_degrees": 0.0, "k_mesh": [4, 2, 1], "electron_barrier_with_HSE06_edges_eV": 3.57, "ceramic_HSE06_gap_on_its_mesh_eV": 7.91, "barrier_range_over_the_middle_atoms_eV": 0.13, "barrier_definition": "The bulk's HSE06 conduction edge, lined up on the electrostatic potential at the slab's middle atoms, less the slab's r²SCAN+rVV10 Fermi level. The range is the span of those atoms' line-ups. That span is between single sites of a thin, relaxed slab, and isn't the mean's error. In 173 test designs the innermost atoms alone moved the mean by at most about 0.25 eV.", "bulk_HSE06_and_r2SCAN_edges_seconds_on_16_CPUs": 46, "crystals": ["YPO₄ is indexed in I41/amd, with a = 6.876 Å, c = 6.019 Å, as DFT relaxed it. It started from the Crystallography Open Database's entry 1530427, which PET-MAD relaxed first.", "Sb is indexed in R-3m, with a = 4.328 Å, c = 11.344 Å, as DFT relaxed it. It started from the Crystallography Open Database's entry 9009655, which PET-MAD relaxed first."], "structure_relaxed_by_PET_MAD": {"cell_angstrom": [[0.0, 6.876, 0.0], [-18.057, 0.0, 0.0], [0.0, 0.0, 32.273]], "elements": ["O", "O", "O", "O", "O", "O", "P", "P", "P", "O", "O", "O", "O", "O", "O", "O", "O", "O", "Y", "Y", "Y", "Y", "Y", "Y", "P", "P", "P", "O", "O", "O", "O", "O", "O", "O", "O", "O", "O", "O", "O", "O", "O", "O", "P", "P", "P", "O", "O", "O", "O", "O", "O", "O", "O", "O", "Y", "Y", "Y", "Y", "Y", "Y", "P", "P", "P", "O", "O", "O", "O", "O", "O", "O", "O", "O", "O", "O", "O", "O", "O", "O", "P", "P", "P", "O", "O", "O", "O", "O", "O", "O", "O", "O", "Y", "Y", "Y", "Y", "Y", "Y", "P", "P", "P", "O", "O", "O", "O", "O", "O", "O", "O", "O", "Sb", "Sb", "Sb", "Sb", "Sb", "Sb", "Sb", "Sb", "Sb", "Sb", "Sb", "Sb", "Sb", "Sb", "Sb", "Sb", "Sb", "Sb", "Sb", "Sb", "Sb", "Sb", "Sb", "Sb", "Sb", "Sb", "Sb", "Sb", "Sb", "Sb", "Sb", "Sb", "Sb", "Sb", "Sb", "Sb", "Sb", "Sb", "Sb", "Sb", "Sb", "Sb", "Sb", "Sb", "Sb", "Sb", "Sb", "Sb"], "positions_angstrom": [[-8.517, 3.437, 5.5], [-2.498, 3.437, 5.5], [-14.535, 3.437, 5.5], [-8.037, 6.876, 5.5], [-2.018, 6.876, 5.5], [-14.056, 6.876, 5.5], [-7.507, 3.439, 6.621], [-1.488, 3.439, 6.621], [-13.526, 3.439, 6.621], [-10.05, 1.187, 6.608], [-4.031, 1.187, 6.608], [-16.069, 1.187, 6.608], [-6.501, 2.251, 6.607], [-0.482, 2.251, 6.607], [-12.52, 2.251, 6.607], [-6.502, 4.627, 6.606], [-0.484, 4.627, 6.606], [-12.521, 4.627, 6.606], [-10.44, 3.438, 6.745], [-4.421, 3.438, 6.745], [-16.459, 3.438, 6.745], [-12.132, 0.0, 6.743], [-6.113, 0.0, 6.743], [-0.094, 0.0, 6.743], [-9.046, 6.876, 6.622], [-3.027, 6.876, 6.622], [-15.065, 6.876, 6.622], [-10.051, 5.688, 6.609], [-4.032, 5.688, 6.609], [-16.069, 5.688, 6.609], [-8.152, 0.0, 7.91], [-2.133, 0.0, 7.91], [-14.171, 0.0, 7.91], [-8.399, 3.438, 7.911], [-2.38, 3.438, 7.911], [-14.418, 3.438, 7.911], [-11.499, 6.876, 8.936], [-5.48, 6.876, 8.936], [-17.518, 6.876, 8.936], [-11.072, 3.439, 8.935], [-5.053, 3.439, 8.935], [-17.091, 3.439, 8.935], [-10.533, 0.0, 10.14], [-4.514, 0.0, 10.14], [-16.552, 0.0, 10.14], [-6.978, 4.644, 10.14], [-0.959, 4.644, 10.14], [-12.996, 4.644, 10.14], [-9.574, 5.671, 10.14], [-3.556, 5.671, 10.14], [-15.593, 5.671, 10.14], [-9.574, 1.206, 10.14], [-3.556, 1.206, 10.14], [-15.593, 1.206, 10.14], [-7.524, 0.0, 10.14], [-1.505, 0.0, 10.14], [-13.542, 0.0, 10.14], [-9.028, 3.438, 10.14], [-3.009, 3.438, 10.14], [-15.047, 3.438, 10.14], [-12.038, 3.438, 10.14], [-6.019, 3.438, 10.14], [0.0, 3.438, 10.14], [-6.978, 2.233, 10.14], [-0.959, 2.233, 10.14], [-12.996, 2.233, 10.14], [-11.077, 3.443, 11.356], [-5.057, 3.439, 11.357], [-17.094, 3.435, 11.355], [-11.495, 6.876, 11.357], [-5.475, 6.881, 11.356], [-17.514, 6.873, 11.354], [-8.411, 3.433, 12.385], [-2.396, 3.41, 12.393], [-14.429, 3.461, 12.385], [-8.14, 6.869, 12.388], [-2.122, 6.906, 12.386], [-14.154, 6.856, 12.396], [-7.502, 3.429, 13.651], [-1.485, 3.443, 13.658], [-13.528, 3.435, 13.657], [-10.043, 1.185, 13.667], [-4.015, 1.191, 13.724], [-16.07, 1.19, 13.634], [-6.498, 2.242, 13.663], [-0.491, 2.248, 13.712], [-12.522, 2.251, 13.644], [-6.509, 4.624, 13.669], [-0.482, 4.629, 13.625], [-12.535, 4.631, 13.713], [-10.452, 3.433, 13.534], [-4.433, 3.447, 13.55], [-16.476, 3.434, 13.531], [-12.116, 6.885, 13.554], [-6.097, 6.872, 13.538], [-0.075, 6.871, 13.531], [-9.047, 6.868, 13.656], [-3.022, 6.872, 13.659], [-15.065, 6.883, 13.661], [-10.05, 5.68, 13.674], [-4.028, 5.688, 13.638], [-16.059, 5.686, 13.706], [-8.053, -0.018, 14.801], [-2.017, -0.052, 14.795], [-14.076, 0.046, 14.81], [-8.495, 3.412, 14.797], [-2.474, 3.487, 14.806], [-14.532, 3.396, 14.794], [-2.609, 1.568, 17.372], [-0.274, 4.996, 17.37], [-7.002, 1.56, 17.369], [-4.816, 4.934, 17.383], [-11.599, 1.492, 17.383], [-9.406, 5.003, 17.373], [-16.134, 1.554, 17.367], [-13.794, 5.005, 17.374], [-2.552, 6.037, 18.884], [-0.324, 2.598, 18.915], [-7.086, 6.02, 18.875], [-4.81, 2.592, 19.003], [-11.596, 6.031, 19.008], [-9.319, 2.582, 18.869], [-16.078, 6.035, 18.914], [-13.85, 2.596, 18.884], [-2.558, 3.446, 21.482], [-0.301, 0.008, 21.482], [-7.072, 3.446, 21.482], [-4.815, 0.008, 21.482], [-11.586, 3.446, 21.482], [-9.329, 0.008, 21.482], [-16.1, 3.446, 21.482], [-13.844, 0.008, 21.482], [-2.558, 1.154, 22.992], [-0.301, 4.592, 22.992], [-7.072, 1.154, 22.992], [-4.815, 4.592, 22.992], [-11.586, 1.154, 22.992], [-9.329, 4.592, 22.992], [-16.101, 1.154, 22.992], [-13.844, 4.592, 22.992], [-2.558, 5.738, 25.263], [-0.301, 2.3, 25.263], [-7.072, 5.738, 25.263], [-4.815, 2.3, 25.263], [-11.586, 5.738, 25.263], [-9.329, 2.3, 25.263], [-16.101, 5.738, 25.263], [-13.844, 2.3, 25.263], [-2.558, 3.446, 26.773], [-0.301, 0.008, 26.773], [-7.072, 3.446, 26.773], [-4.815, 0.008, 26.773], [-11.586, 3.446, 26.773], [-9.329, 0.008, 26.773], [-16.1, 3.446, 26.773], [-13.844, 0.008, 26.773]]}, "structure_relaxed_by_DFT": {"cell_angstrom": [[0.0, 6.876, 0.0], [-18.057, 0.0, 0.0], [0.0, 0.0, 32.273]], "elements": ["O", "O", "O", "O", "O", "O", "P", "P", "P", "O", "O", "O", "O", "O", "O", "O", "O", "O", "Y", "Y", "Y", "Y", "Y", "Y", "P", "P", "P", "O", "O", "O", "O", "O", "O", "O", "O", "O", "O", "O", "O", "O", "O", "O", "P", "P", "P", "O", "O", "O", "O", "O", "O", "O", "O", "O", "Y", "Y", "Y", "Y", "Y", "Y", "P", "P", "P", "O", "O", "O", "O", "O", "O", "O", "O", "O", "O", "O", "O", "O", "O", "O", "P", "P", "P", "O", "O", "O", "O", "O", "O", "O", "O", "O", "Y", "Y", "Y", "Y", "Y", "Y", "P", "P", "P", "O", "O", "O", "O", "O", "O", "O", "O", "O", "Sb", "Sb", "Sb", "Sb", "Sb", "Sb", "Sb", "Sb", "Sb", "Sb", "Sb", "Sb", "Sb", "Sb", "Sb", "Sb", "Sb", "Sb", "Sb", "Sb", "Sb", "Sb", "Sb", "Sb", "Sb", "Sb", "Sb", "Sb", "Sb", "Sb", "Sb", "Sb", "Sb", "Sb", "Sb", "Sb", "Sb", "Sb", "Sb", "Sb", "Sb", "Sb", "Sb", "Sb", "Sb", "Sb", "Sb", "Sb"], "positions_angstrom": [[-8.517, 3.437, 5.5], [-2.498, 3.437, 5.5], [-14.535, 3.437, 5.5], [-8.037, 6.876, 5.5], [-2.018, 6.876, 5.5], [-14.056, 6.876, 5.5], [-7.507, 3.439, 6.621], [-1.488, 3.439, 6.621], [-13.526, 3.439, 6.621], [-10.05, 1.187, 6.608], [-4.031, 1.187, 6.608], [-16.069, 1.187, 6.608], [-6.501, 2.251, 6.607], [-0.482, 2.251, 6.607], [-12.52, 2.251, 6.607], [-6.502, 4.627, 6.606], [-0.484, 4.627, 6.606], [-12.521, 4.627, 6.606], [-10.44, 3.438, 6.745], [-4.421, 3.438, 6.745], [-16.459, 3.438, 6.745], [-12.132, 0.0, 6.743], [-6.113, 0.0, 6.743], [-0.094, 0.0, 6.743], [-9.046, 6.876, 6.622], [-3.027, 6.876, 6.622], [-15.065, 6.876, 6.622], [-10.051, 5.688, 6.609], [-4.032, 5.688, 6.609], [-16.069, 5.688, 6.609], [-8.152, 0.0, 7.91], [-2.133, 0.0, 7.91], [-14.171, 0.0, 7.91], [-8.399, 3.438, 7.911], [-2.38, 3.438, 7.911], [-14.418, 3.438, 7.911], [-11.499, 6.876, 8.936], [-5.48, 6.876, 8.936], [-17.518, 6.876, 8.936], [-11.072, 3.439, 8.935], [-5.053, 3.439, 8.935], [-17.091, 3.439, 8.935], [-10.533, 0.0, 10.14], [-4.514, 0.0, 10.14], [-16.552, 0.0, 10.14], [-6.978, 4.644, 10.14], [-0.959, 4.644, 10.14], [-12.996, 4.644, 10.14], [-9.574, 5.671, 10.14], [-3.556, 5.671, 10.14], [-15.593, 5.671, 10.14], [-9.574, 1.206, 10.14], [-3.556, 1.206, 10.14], [-15.593, 1.206, 10.14], [-7.524, 0.0, 10.14], [-1.505, 0.0, 10.14], [-13.542, 0.0, 10.14], [-9.028, 3.438, 10.14], [-3.009, 3.438, 10.14], [-15.047, 3.438, 10.14], [-12.038, 3.438, 10.14], [-6.019, 3.438, 10.14], [0.0, 3.438, 10.14], [-6.978, 2.233, 10.14], [-0.959, 2.233, 10.14], [-12.996, 2.233, 10.14], [-11.07, 3.442, 11.346], [-5.051, 3.439, 11.345], [-17.088, 3.432, 11.344], [-11.501, 6.876, 11.345], [-5.481, 6.881, 11.346], [-17.52, 6.871, 11.344], [-8.417, 3.434, 12.354], [-2.401, 3.398, 12.361], [-14.433, 3.471, 12.355], [-8.134, 6.863, 12.355], [-2.119, 6.912, 12.354], [-14.15, 6.841, 12.361], [-7.501, 3.42, 13.617], [-1.485, 3.446, 13.624], [-13.527, 3.431, 13.625], [-10.04, 1.179, 13.626], [-4.018, 1.184, 13.698], [-16.068, 1.194, 13.573], [-6.498, 2.234, 13.613], [-0.491, 2.25, 13.69], [-12.526, 2.246, 13.593], [-6.511, 4.616, 13.639], [-0.483, 4.63, 13.567], [-12.531, 4.624, 13.69], [-10.454, 3.426, 13.55], [-4.433, 3.44, 13.561], [-16.477, 3.437, 13.548], [-12.117, 6.88, 13.561], [-6.097, 6.864, 13.552], [-0.074, 6.873, 13.546], [-9.049, 6.86, 13.619], [-3.024, 6.866, 13.624], [-15.065, 6.886, 13.624], [-10.052, 5.673, 13.627], [-4.027, 5.682, 13.585], [-16.059, 5.69, 13.685], [-8.06, -0.031, 14.765], [-2.022, -0.066, 14.759], [-14.078, 0.061, 14.771], [-8.491, 3.392, 14.763], [-2.472, 3.502, 14.772], [-14.529, 3.385, 14.762], [-2.605, 1.554, 17.365], [-0.241, 4.958, 17.31], [-6.973, 1.553, 17.32], [-4.838, 4.922, 17.313], [-11.579, 1.48, 17.314], [-9.431, 4.996, 17.328], [-16.168, 1.525, 17.312], [-13.786, 4.989, 17.361], [-2.551, 5.992, 18.806], [-0.321, 2.579, 18.883], [-7.101, 6.008, 18.806], [-4.813, 2.584, 18.964], [-11.592, 6.023, 18.975], [-9.307, 2.567, 18.797], [-16.08, 6.015, 18.868], [-13.858, 2.555, 18.809], [-2.56, 3.462, 21.396], [-0.303, 0.023, 21.396], [-7.074, 3.462, 21.396], [-4.817, 0.023, 21.396], [-11.588, 3.462, 21.396], [-9.331, 0.023, 21.396], [-16.102, 3.462, 21.396], [-13.845, 0.023, 21.396], [-2.56, 1.17, 22.906], [-0.303, 4.608, 22.906], [-7.074, 1.17, 22.906], [-4.817, 4.608, 22.906], [-11.588, 1.17, 22.906], [-9.331, 4.608, 22.906], [-16.102, 1.17, 22.906], [-13.845, 4.608, 22.906], [-2.56, 5.754, 25.177], [-0.303, 2.316, 25.177], [-7.074, 5.754, 25.177], [-4.817, 2.316, 25.177], [-11.588, 5.754, 25.177], [-9.331, 2.316, 25.177], [-16.102, 5.754, 25.177], [-13.845, 2.316, 25.177], [-2.56, 3.462, 26.688], [-0.303, 0.023, 26.688], [-7.074, 3.462, 26.688], [-4.817, 0.023, 26.688], [-11.588, 3.462, 26.688], [-9.331, 0.023, 26.688], [-16.102, 3.462, 26.688], [-13.845, 0.023, 26.688]]}, "run_times": ["search of a film's placings with PET-MAD (156 atoms): 121 s on 16 vCPUs (Intel Xeon).", "r²SCAN+rVV10 relaxation of a slab, 5 runs (48 to 156 atoms): 43 to 491 s each on 16 vCPUs (AMD EPYC, Intel Xeon).", "r²SCAN+rVV10 levels of a slab (156 atoms): 402 s on 16 vCPUs (Intel Xeon)."]}